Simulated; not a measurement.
{"formula": "Rb4PbU3O12", "space_group": "Im-3m", "property": "refractive index and optical absorption", "method": {"name": "r²SCAN by independent particles, moved to HSE06's gap, without excitons, local fields, phonons or spin–orbit coupling", "program": "dft", "known_error": "In our tests on 54 crystals with direct gaps over 1.2 eV, it missed the refractive index measured below the gap by 3% on average, while Abbe numbers were about a quarter too high, and absorption near the edge was often only half the measured."}, "notes": ["The onsets share the error of HSE06's gap. In our three tests on gaps that end in an empty f level, HSE06 without spin–orbit coupling lay 0 to 1.1 eV above the measured optical gap.", "The remaining notes are on the crystal's structure and ground state.", "Where empty 5f levels set the gap, that in r²SCAN can be far narrower than a hybrid functional's, and we haven't tested it against measurement.", "With spin–orbit coupling a gap in r²SCAN is usually too narrow, so it needn't be nearer the real one than the gap without."], "caution": "Some of these results are doubtful; see the notes after them.", "values": {"refractive_index_at_long_wavelengths": 2.05, "electronic_permittivity": 4.22, "refractive_index_at_589_nm": 2.12, "abbe_number": 21, "onset_of_direct_absorption_at_1_per_μm_eV": 4.29, "onset_above_band_gap_eV": 0.81, "onset_of_direct_absorption_at_10_per_μm_eV": 4.34, "direct_absorption_at_589_nm_per_μm": 0, "efficiency_of_an_ideal_solar_cell_0.5_μm_thick_by_direct_absorption_percent": 0.0}, "structure": {"cell": {"a": 8.787}, "sites": [["Rb", "8c", 0.25, 0.25, 0.25], ["Pb", "2a", 0, 0, 0], ["U", "6b", 0, 0.5, 0.5], ["O", "12d", 0.25, 0, 0.5], ["O", "12e", 0.2806, 0, 0]], "relaxed_in": "r²SCAN", "starting_structure": "a calculated one from the Alexandria database"}, "ground_state": {"method": "r²SCAN", "program": "dft", "energy_above_hull_meV_per_atom": 0, "magnetic_order": "none"}, "notes_on_the_results": {"notes": ["Every transition is moved up by 1.60 eV, which makes the least direct gap 3.57 eV, as in HSE06. The band gap in HSE06 is 3.48 eV, and without phonons nothing is absorbed between the two. The calculated cell is nearly 4 copies of a smaller one, whose bands it folds together, so the least direct gap here may be an indirect gap of that smaller cell.", "The transition across r²SCAN's least direct gap, at P in this cell's folded zone, is forbidden or nearly so: its Kane energy 2|p|²/m is under 0.01 eV. The first transition at that point whose mean Kane energy is 1 eV or more lies 1.49 eV higher.", "Direct absorption that is under 1 per μm, but can still matter in a thick piece, begins at the least direct gap of 3.57 eV.", "Up to 11 eV, the mean ε₂, smoothed by 0.1 eV, has 5 peaks, of which the lowest in energy and the most prominent are 4.2 at 4.5 eV, 4.4 at 5.8 eV, 5.0 at 6.4 eV and 5.0 at 8.1 eV.", "With an empty 5f shell, the real absorption can begin far under HSE06's gap. UO₃'s begins about 1 eV under it (Wei et al., Chem. Sci. 16, 6744, 2025), and uranyl salts absorb from 2.5 eV (Skrodzki et al., Sci. Rep. 8, 11629, 2018), though our HSE06 gives UO₂F₂ a gap of 5.0 eV. If p, d or f levels of Pb and uranium form a band edge, spin–orbit coupling mixes them, which can brighten a weak or forbidden transition, though not one that parity forbids. r²SCAN misplaces the f levels of uranium, so the transitions from or to them are unreliable.", "Spin–orbit coupling, which is left out, narrows the band gap by 0.43 eV, and may move the onsets by as much. A solar cell's efficiency could be far from this one."]}, "run_times": {"this_property": ["HSE06 single point with band energies (20 atoms, 3×3×3 k-mesh, bands at 3 k-points): 53 s on 16 vCPUs (AMD EPYC).", "r²SCAN single point with independent-particle optics (20 atoms, 4×4×4 k-mesh, 187 bands, k·p interpolation between the k-points): 44 s on 4 vCPUs (AMD EPYC).", "r²SCAN single point with independent-particle optics (20 atoms, 4×4×4 k-mesh, 1 k-point for the optics, 67 empty bands): 16 s on 4 vCPUs (AMD EPYC).", "Together these used 18 vCPU-minutes."]}}